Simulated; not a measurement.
{"formula": "Ti5MnGa2", "space_group": "I4/mmm", "property": "electric field gradients and quadrupole couplings", "method": {"name": "r²SCAN", "program": "dft", "known_error": "In our tests on 74 crystals, none a known magnet or with a U, 83 quadrupole couplings lay typically 10% from the measured ones, but small ones can be far off, and in four salts with nearly degenerate d orbitals Fe's Mössbauer splittings were mostly 1.6 to 3 times too large."}, "notes": ["The gradients are for atoms at rest. Vzz is the tensor's principal value of largest size. A coupling is the size of eQVzz/h, for the isotope's tabulated quadrupole moment Q (Stone, IAEA, INDC(NDS)-0833, 2021). A site's number counts its element's sites in the structure's order.", "The gradients are those of the magnetic state, whose order, uneven filling of the orbitals or slight distortion can give a site a gradient or an asymmetry that the structure's symmetry forbids. Where it makes a site's atoms differ, the largest is given. An NQR line leaves out the hyperfine field of that order, which would split it.", "The remaining notes are on the crystal's structure and ground state.", "r²SCAN can give a metal moments that are too large, or that the real one lacks, and can choose the wrong order."], "caution": "Some of these results are doubtful; see the notes after them.", "structure": {"cell": {"a": 4.525, "c": 12.116}, "sites": [["Ti", "2a", 0, 0, 0], ["Ti", "8g", 0, 0.5, 0.1216], ["Mn", "2b", 0, 0, 0.5], ["Ga", "4e", 0, 0, 0.2486]], "relaxed_in": "r²SCAN", "starting_structure": "a calculated one from the Alexandria database"}, "values": {"sites": {"Ti1": {"Vzz_1e21_V_per_m2": 1.64, "asymmetry": 0.0, "isotope": "49Ti", "quadrupole_coupling_size_MHz": 9.77, "highest_NQR_line_MHz": 2.09}, "Ti2": {"Vzz_1e21_V_per_m2": 1.49, "asymmetry": 0.12, "isotope": "49Ti", "quadrupole_coupling_size_MHz": 8.9, "highest_NQR_line_MHz": 1.9}, "Mn": {"Vzz_1e21_V_per_m2": 5.09, "asymmetry": 0.0, "isotope": "55Mn", "quadrupole_coupling_size_MHz": 40.6, "highest_NQR_line_MHz": 12.2}, "Ga": {"Vzz_1e21_V_per_m2": -2.89, "asymmetry": 0.0, "Vzz_axis": "along c (along its bonds to Mn and Ti)", "isotope": "69Ga", "quadrupole_coupling_size_MHz": 12.0, "highest_NQR_line_MHz": 5.98}}}, "ground_state": {"method": "r²SCAN", "program": "dft", "energy_above_hull_meV_per_atom": 93, "magnetic_order": "ferrimagnetic"}, "notes_on_the_results": {"notes": ["By Löwdin's projections, Ga's p orbital along the axis of Vzz holds 1.00 electrons, and the two across it 0.87 each on average. These counts move charge from anions to cations, so they compare only between sites with like neighbours, and to about 0.03 electron. In our tests an imbalance of under 0.2 electron followed the gradient poorly.", "At Ti1, Ti2 and Mn, a coarser mesh of k-points may change the gradient by up to a quarter, or by 0.04 × 10²¹ V/m² where it is small."]}, "run_times": {"this_property": ["r²SCAN single point with electric field gradients, 2 runs (8 atoms, spin-polarised): 35 s (1,600 k-points) and 52 s (3,200 k-points) on 16 vCPUs (AMD EPYC).", "r²SCAN single point (8 atoms, 800 k-points, spin-polarised): 96 s on 4 vCPUs (Intel Xeon).", "Together these used 30 vCPU-minutes."]}}